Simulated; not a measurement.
{"formula": "BaLaAlSe4", "space_group": "P2_1/m", "property": "effective masses", "method": {"name": "r²SCAN+rVV10 without spin–orbit coupling or phonons, as the bare bands' conductivity masses, averaged over each edge's carriers at 300 K", "program": "The DFT code and BoltzTraP2 26.3.1", "known_error": "In our tests against HSE06 with spin–orbit coupling, r²SCAN's mean masses were 8% off for the electrons of 12 semiconductors and 13% off for the holes of nine, which were mostly too light."}, "notes": ["A carrier's mass is the harmonic mean over directions.", "The distance to the next band is the least at one k-point, among the states within 0.1 eV of the edge.", "Coordinates of k are in the reciprocal axes of the conventional cell.", "The remaining notes are on the crystal's structure and ground state.", "The gap in r²SCAN+rVV10 is typically 20 to 30% too narrow, by our tests."], "values": {"electron_mass_mₑ": 0.64, "electron_masses_by_direction_mₑ": {"at 8° from [10−1]": 0.51, "along b": 0.65, "at 22° from [101]": 0.84}, "electron_density_of_states_mass_mₑ": 0.64, "effective_density_of_conduction_states_at_300_K_per_cm3": 1.3e+19, "conduction_bottom_at": "zone-boundary point k = (0.5, 0, 0)", "distance_to_the_next_conduction_band_eV": 0.88, "hole_mass_mₑ": 0.59, "hole_masses_by_direction_mₑ": {"along b": 0.23, "at 8° from the normal to the bc plane": 2.4, "at 8° from c": 5.1}, "hole_density_of_states_mass_mₑ": 1.2, "effective_density_of_valence_states_at_300_K_per_cm3": 3.4e+19, "valence_top_at": "Γ", "distance_to_the_next_valence_band_eV": 0.28}, "structure": {"cell": {"a": 6.908, "b": 6.964, "c": 8.811, "beta": 107.99}, "sites": [["Ba", "2e", 0.241, 0.25, 0.4353], ["La", "2e", 0.2715, 0.25, 0.9454], ["Al", "2e", 0.7236, 0.25, 0.8129], ["Se", "2e", 0.9174, 0.25, 0.6347], ["Se", "2e", 0.9217, 0.25, 0.0836], ["Se", "4f", 0.4904, 0.5088, 0.764]], "relaxed_in": "r²SCAN+rVV10", "starting_structure": "a calculated one from the Alexandria database"}, "ground_state": {"method": "r²SCAN+rVV10", "program": "dft", "energy_above_hull_meV_per_atom": 8, "magnetic_order": "none"}, "run_times": {"this_property": ["r²SCAN+rVV10 single point with band energies, 6 runs (14 atoms, 24 k-points): from 16 s (bands at 42 k-points) to 32 s (bands at 320 k-points) on 16 vCPUs (AMD EPYC), summing to 2.3 min.", "BoltzTraP2, band interpolation and Boltzmann transport (14 atoms, 3 bands, 676 irreducible k-points): 16 s on 4 vCPUs (AMD EPYC).", "Together these used 38 vCPU-minutes."]}}